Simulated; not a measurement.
{"series": "Metals at charge +1 in amorphous MgAl₂O₄", "what_changes": "the metal", "about": "These values are gathered from the members' own records, and the series may have further members that aren't given here. A pair of members is compared in the methods that have both. The methods disagree on it if two put it in opposite orders, each by more than any stated margin, and it's otherwise too close to tell if one is within that margin. Signs are counted likewise. A percentage is null where the mean size is within the margin. Agreement between methods doesn't show that they're right.", "quantities": [{"quantity": "the barrier to moving 10 Å from the lowest site, in eV", "methods_and_checks": ["Plane-wave PAW DFT, at Γ, as means over one to four periodic amorphous cells. The cells were quenched by a learned potential, or built by bond switching with an assumed chemistry and annealed by one, and then relaxed by DFT. r²SCAN found the structures. The other methods are single points at its lowest sites and its one or two highest tops, and may themselves prefer others. DD-PBE0 is PBE0 with 1/ε∞ of exact exchange. The guest is one added atom, and a charge is the whole cell's. The barriers missed their check, as singly charged ions' barriers in SiO₂ and As₂Se₃ were about a quarter too low, and most other films and charges are unchecked. Cells scatter by about 20%, and barriers over 2.8 eV are usually too high, as lower chains are missed."], "members": [{"member": "Li", "r²SCAN": 1.63, "r²SCAN+rVV10": 1.63, "PBEsol": 1.5, "HSE06": 1.61, "DD-PBE0": 1.64}, {"member": "Na", "r²SCAN": 2.48, "r²SCAN+rVV10": 2.5, "PBEsol": 2.39, "HSE06": 2.39, "DD-PBE0": 2.32}, {"member": "K", "note": "r²SCAN's cells give 3.40 and 3.92. Some have doubts on their state or path.", "r²SCAN": 3.66, "r²SCAN+rVV10": 3.66, "PBEsol": 3.33, "HSE06": 3.56, "DD-PBE0": 3.56}, {"member": "Co", "r²SCAN": 1.8, "r²SCAN+rVV10": 1.83, "PBEsol": 1.65, "HSE06": 1.72, "DD-PBE0": 1.68}, {"member": "Ni", "r²SCAN": 1.74, "r²SCAN+rVV10": 1.77, "PBEsol": 1.66, "HSE06": 1.67, "DD-PBE0": 1.64}, {"member": "Cu", "r²SCAN": 1.72, "r²SCAN+rVV10": 1.76, "PBEsol": 1.75, "HSE06": 1.64, "DD-PBE0": 1.52}, {"member": "Ga", "note": "Some have doubts on their state or path.", "r²SCAN": 2.59, "r²SCAN+rVV10": 2.61, "PBEsol": 2.48, "HSE06": 2.59}, {"member": "Rb", "r²SCAN": 4.32, "r²SCAN+rVV10": 4.32, "PBEsol": 3.99, "HSE06": 4.3, "DD-PBE0": 4.37}, {"member": "Ru", "note": "Some have doubts on their state or path.", "r²SCAN": 2.21, "r²SCAN+rVV10": 2.21, "PBEsol": 1.77, "HSE06": 2.21}, {"member": "Rh", "note": "Some have doubts on their state or path.", "r²SCAN": 2.23, "r²SCAN+rVV10": 2.25, "PBEsol": 1.94, "HSE06": 2.16, "DD-PBE0": 2.16}, {"member": "Pd", "note": "Some have doubts on their state or path.", "r²SCAN": 2.29, "r²SCAN+rVV10": 2.31, "PBEsol": 2.11, "HSE06": 2.29, "DD-PBE0": 2.31}, {"member": "Ag", "note": "Some have doubts on their state or path.", "r²SCAN+rVV10": 2.44, "PBEsol": 2.21, "DD-PBE0": 2.31}, {"member": "Cs", "r²SCAN": 4.23, "r²SCAN+rVV10": 4.21, "PBEsol": 3.82, "HSE06": 4.18, "DD-PBE0": 4.35}, {"member": "Os", "note": "Some have doubts on their state or path.", "r²SCAN": 2.52, "r²SCAN+rVV10": 2.52, "HSE06": 2.67}, {"member": "Ir", "note": "Some have doubts on their state or path.", "r²SCAN": 2.78, "r²SCAN+rVV10": 2.77, "HSE06": 2.85, "DD-PBE0": 2.96}, {"member": "Au", "r²SCAN": 2.39, "PBEsol": 2.02, "HSE06": 2.31}, {"member": "Tl", "note": "Some have doubts on their state or path.", "r²SCAN+rVV10": 3.56, "PBEsol": 3.33, "HSE06": 3.45, "DD-PBE0": 3.41}]}]}